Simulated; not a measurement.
{"fragment": "Co(acac)2", "formula": "CoC10H14O4", "covered_by": "Si*, 22 in the cell, or 14.1 a nm²", "abbreviations": {"acac": "acetylacetonate, C5H7O2"}, "face": "CoSi(100)", "about": "Part of a network of reactions for the thermal atomic layer deposition of CoSi on itself. The slab was cut from the crystal at rev-vdW-DF2's lattice (a = 4.419 Å), and is 7.5 Å thick, with its lowest 50% of atoms held and Co and Si outermost. In rev-vdW-DF2 it had the lowest surface energy, by only 1 to 3%, of 29 endings of 6 low-index faces that aren't polar, each in its smallest cell, at chemical potentials midway between those of the film's equilibria with its two neighbouring solids. In rev-vdW-DF2's tests of this slab with Cl, CO and an adatom, a finer k-mesh than the energies' moved an energy of adsorption by up to 0.008 eV (0.5%), a wider cell (where the site was the same) by 0.005 eV (0.3%), and more held layers by 0.01 eV (0.7%), where the percentages are of those energies' mean size. The clean slab has no moment in rev-vdW-DF2, but r²SCAN+rVV10 has a magnetic state that is 20 meV an atom lower, which isn't used.", "method": "Plane-wave PAW DFT in our DFT code. rev-vdW-DF2 made the structures and vibrations, from starts that learned potentials proposed, and r²SCAN+rVV10, optB88-vdW and RPBE are single points on those structures. optB88-vdW is close kin to rev-vdW-DF2, so their agreement shows little. RPBE has no dispersion, so it binds large fragments too weakly, to the slab and to each other. A star marks what is adsorbed. Energies are electronic, with no zero-point energy unless they say so. PET-MAD ran with D3 dispersion. The slab is Co64Si64, with its lowest 64 atoms held, in a cell of 1.56 nm² by 27.5 Å, with a dipole correction. Its k-mesh is 2×2 shifted for structures and 2×2 shifted for energies, which are extrapolated from a Gaussian smearing of 0.2 eV. Each energy had a search for lower electronic states. rev-vdW-DF2's also tested for a magnet, and the other methods have spin only where it found one. In a bond or a structure the slab's atoms are marked (s) and the layer's (l), and z is from the slab's highest atom under the layer alone. Atoms count as bonded within 1.22 times the sum of their covalent radii plus 0.1 Å, and hollows of different stacking aren't told apart. Wavenumbers are with the slab held still, so by the reduced mass the stretch of a bond to one of its atoms is too low, by up to about half where that atom is much the lighter. The layer is held still too, so the stretch of a heavy atom's bond to one of its light atoms can be several times too low. The layer serves as the surface. Its atoms stay near their places in the lowest arrangement found in which all touch the slab, and none of the slab's moves by over about 1.8 Å. Each energy is taken against that layer alone. Whatever the equation names is added to the whole layer. Whether such a layer would form, or last at a process's temperature, isn't tested here.", "the_layer_alone_in_rev-vdW-DF2": {"copies_by_their_bonds": {"Si to 1 Co and 1 Si": 10, "Si to 2 Co and 2 Si": 4, "Si to 2 Co and 3 Si": 2, "Si to 1 Co": 2, "Si to 2 Co and 1 Si": 2, "Si to 1 Si": 2}, "contacts_of_bonding_length_between_copies": {"Si–Si": 30}}, "known_errors": ["Against 9 binding energies of H, O and small molecules on Ru, Rh and Ir, derived from measurements, the mean absolute error was 0.33 eV (29% of the mean size) in rev-vdW-DF2, 0.49 (43%) in r²SCAN+rVV10, 0.33 (29%) in optB88-vdW and 0.29 (25%) in RPBE. In rev-vdW-DF2, all of them were too strong. RPBE's error is mostly that of NH₃ and two alkanes, which it binds too weakly or not at all. In rev-vdW-DF2, 7 differences between them of over 0.2 eV (0.61 on average) were 25% off, and 100% had the right sign. So rev-vdW-DF2 missed our pass mark (0.2 eV and 25%, with differences under 50% off and 85% right in sign). Trends between faces are barely tested. No measured case had a halogen, a precursor or a large ligand, or was on Mo or a compound.", "In all 26 whole reactions that were checked against tabulated enthalpies (of metal halides, carbonyls and RuO₄), all four methods put the way from the gaseous precursor to the film too far uphill, by a mean 1.6 to 1.9 eV a molecule (47% to 57% of the mean size). Their spread doesn't show this error, and how it's shared among the steps is unknown.", "That check is of clean faces. Among spectators only two values were checked, water's binding among O on Ru and CO's barrier to burning among O on Rh (with 0.44 of a layer, against the measured 0.5), and the mean absolute error was 0.18 eV (20% of the mean size) in rev-vdW-DF2, 0.33 (37%) in r²SCAN+rVV10, 0.18 (21%) in optB88-vdW and 0.27 (30%) in RPBE. These are too few for a pass.", "A lower arrangement may exist. A fragment that is no step's reactant has seldom had such a start.", "Of 161 random states and tops on covered faces, a search twice as long from another seed found one lower by over 0.1 eV for 29 (18%), by 1.12 eV at most, and only a higher one for 25. It found one for 1 of the 2 that had none.", "In 14 random cases with no spin in the narrower cells, VASP's r²SCAN+rVV10 gave the saddles' heights over their two ends within 0.008 eV of this program's on average (1.0% of their mean size), and 0.04 eV at worst."], "search": "The learned potential PET-MAD relaxed 112 starts, and then 96 changes to the lowest. The starts brought the free molecule down onto the layer, and as that could bond its centre to the surface, 72 more were docked. Another learned potential relaxed the lowest again, with more starts. DFT relaxed 4 of the proposed structures.", "reaction": "Co(acac)2(g) → Co(acac)2*", "its_energy_eV": {"covered": {"rev-vdW-DF2": -2.36, "r²SCAN+rVV10": -2.07, "optB88-vdW": -2.49, "RPBE": 0.29, "range": "2.78 eV, 154% of their mean size (0.42 eV without RPBE)", "signs": "differ, but only by RPBE's"}, "clean": {"rev-vdW-DF2": -2.9, "r²SCAN+rVV10": -2.81, "optB88-vdW": -3.03, "RPBE": -0.23}}, "rise_from_the_clean_face_eV": {"rev-vdW-DF2": 0.54, "r²SCAN+rVV10": 0.74, "optB88-vdW": 0.54, "RPBE": 0.51, "range": "0.23 eV, 39% of their mean size (0.20 eV without RPBE)", "signs": "agree"}, "in_rev-vdW-DF2": {"bonded": "Co to 1 Si; C to 1 Si (×2); O to 1 Si", "bonded_on_the_clean_face": "Co to 1 Co and 1 Si; O to 1 Co; C to 1 Co", "bonds_to_the_slab_Å": {"Co1–Si(l)": [2.32], "C22–Si(l)": [2.0], "C24–Si(l)": [1.96], "O29–Si(l)": [1.76]}, "own_bonds_Å": {"C2–C6": 1.5, "Co1–O7": 1.84, "C6–O7": 1.29, "C6–C8": 1.4, "C8–C10": 1.4, "C10–C11": 1.5, "Co1–O15": 1.84, "C10–O15": 1.29, "C16–C20": 1.5, "Co1–O21": 1.9, "C20–O21": 1.26, "C20–C22": 1.47, "C22–C24": 1.52, "C24–C25": 1.52, "Co1–O29": 1.95, "C24–O29": 1.46}, "bader_charge_e": -1.77, "bader_charges_e": {"Co1": 0.88, "C2": 0.01, "C6": 0.7, "O7": -1.09, "C8": -0.05, "C10": 0.72, "C11": 0.02, "O15": -1.07, "C16": 0.01, "C20": 0.8, "O21": -1.1, "C22": -0.52, "C24": -0.13, "C25": 0.02, "O29": -1.28}, "work_function_eV": {"the_layer_alone": 4.49, "with_it": 3.61}, "structure_Å": "Co1 0.00 0.00 3.79; C2 3.62 0.98 5.55; H3 4.54 0.40 5.72; H4 3.30 1.41 6.51; H5 3.83 1.80 4.85; C6 2.52 0.11 5.01; O7 1.62 0.72 4.31; C8 2.45 -1.25 5.35; H9 3.31 -1.70 5.85; C10 1.30 -2.03 5.19; C11 1.27 -3.47 5.61; H12 0.37 -3.67 6.21; H13 1.21 -4.11 4.72; H14 2.17 -3.75 6.18; O15 0.19 -1.60 4.70; C16 -3.97 0.39 4.95; H17 -3.81 0.82 5.96; H18 -4.86 0.88 4.53; H19 -4.13 -0.69 5.04; C20 -2.75 0.67 4.13; O21 -1.87 -0.23 4.09; C22 -2.66 1.95 3.40; H23 -3.40 2.67 3.81; C24 -1.31 2.62 3.24; C25 -0.76 3.18 4.54; H26 -0.65 2.38 5.30; H27 -1.44 3.95 4.94; H28 0.23 3.63 4.39; O29 -0.38 1.60 2.74; Si(l) 0.54 -1.08 1.81; Si(l) -3.40 1.55 1.59; Si(l) -1.37 3.92 1.77; Si(l) 0.59 1.68 1.27"}, "notes": ["Each method takes the free molecule at its own lowest spin, with 1 unpaired electron in rev-vdW-DF2, but 3 in r²SCAN+rVV10. On the surface they all began from rev-vdW-DF2's spin, so one that favours another may bind it too weakly, by up to several tenths of an eV."], "doubts": ["Some of these results are doubtful; see the notes after them."], "notes_on_the_results": {"doubts": ["Co(acac)2* moves distant atoms of the slab or the layer by up to 0.44 Å, so its energy may include a change of the face itself.", "In rev-vdW-DF2 1 of 4 starts of Co(acac)2* didn't stay as they were. The lowest of those moved an atom of the surface by 2.0 Å, 0.15 eV above the given state."]}, "run_times": ["a search for a fragment's layers with the learned potential PET-MAD (160 atoms): 7,965 s on 16 vCPUs (AMD EPYC).", "anneals by molecular dynamics, and relaxations with a learned potential, and not DFT (150 atoms): 121 s on one shared H100.", "relaxations with a learned potential, and not DFT, 2 runs (150 to 179 atoms): 2 to 43 s each on one shared H100.", "rev-vdW-DF2 relaxation of a slab in our DFT code, 9 runs (150 to 179 atoms): 144 to 964 s each on 16 vCPUs (AMD EPYC, Intel Xeon).", "rev-vdW-DF2 single point on a slab in our DFT code, with a search for lower electronic states, 4 runs (150 to 179 atoms): 63 to 1,088 s each on 16 vCPUs (AMD EPYC, Intel Xeon).", "a search for a fragment's poses with the learned potential PET-MAD (179 atoms): 3,192 s on 16 vCPUs (AMD EPYC).", "r²SCAN+rVV10 single point on a slab in our DFT code, with a search for lower electronic states, 2 runs (150 to 179 atoms): 338 to 390 s each on 16 vCPUs (AMD EPYC, Intel Xeon).", "optB88-vdW single point on a slab in our DFT code, with a search for lower electronic states, 2 runs (150 to 179 atoms): 63 to 79 s each on 16 vCPUs (AMD EPYC).", "RPBE single point on a slab in our DFT code, with a search for lower electronic states, 2 runs (150 to 179 atoms): 70 to 195 s each on 16 vCPUs (AMD EPYC, Intel Xeon).", "rev-vdW-DF2 force constants of an adsorbate by finite differences in our DFT code, 5 runs (179 atoms): 1,244 to 3,085 s each on 16 vCPUs (AMD EPYC, Intel Xeon)."]}